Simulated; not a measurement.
{"formula": "NdVO4", "space_group": "I4_1/amd", "property": "relaxed structure and ground state", "method": {"name": "revPBE", "program": "our DFT code", "in_general": "The crystal is relaxed with density functional theory in our DFT code, a plane-wave PAW code, using revPBE, a GGA functional, with spin. DFT starts from a learned potential's guess (PET-MAD or PET-OMat) where that lies near the starting structure, and from the starting structure too where the guess goes far. A few collinear magnetic orders are tried wherever a moment survives, and the relaxation keeps the starting symmetry unless such an order lowers it. All this is at 0 K, for perfectly ordered crystals, without zero-point energy, spin–orbit coupling, a Hubbard U or long-range dispersion forces.", "caveats": ["Holding 4f in the core can leave false steps in formation energy against La and Lu, which keep it in the valence. We haven't measured them in revPBE. A frozen 4f shell overstates the lanthanides' contraction. In our r²SCAN tests against measured cells, insulators' volumes were typically 2% too large with Pr or Nd and 1 to 2% too small with Dy to Tm, against 0.5% too large with Y, La or Lu.", "Our PAW files hold the 4f electrons of Nd in the core, as those of a trivalent ion, so its 4f moments and levels are left out unless a method treats that shell by name."]}, "notes": ["Nd is calculated as trivalent, with its 4f electrons held in the core, so their moment and levels are left out. Its PAW file is pslibrary's, regenerated by Quantum ESPRESSO 7.5's atomic code with an added f projector that was set by agreement with VASP.", "Holding 4f in the core can leave false steps in formation energy against La and Lu, which keep it in the valence. We haven't measured them in revPBE. A frozen 4f shell overstates the lanthanides' contraction. In our r²SCAN tests against measured cells, insulators' volumes were typically 2% too large with Pr or Nd and 1 to 2% too small with Dy to Tm, against 0.5% too large with Y, La or Lu."], "values": {"volume_Å3_per_atom": 15.18, "density_g_per_cm3": 4.73, "formation_energy_eV_per_atom": -2.876, "band_gap_eV": 2.96, "least_direct_gap_eV": 2.96, "magnetic_order_without_4f_moments": "none"}, "structure": {"origin_choice": 2, "cell": {"a": 7.49, "c": 6.493}, "sites": [["Nd", "4a", 0, 0.75, 0.125], ["V", "4b", 0, 0.25, 0.375], ["O", "16h", 0, 0.0717, 0.206]], "relaxed_in": "revPBE", "starting_structure": "a measured one from the Crystallography Open Database", "before_relaxation": {"space_group": "I4_1/amd", "origin_choice": 2, "cell": {"a": 7.33, "c": 6.43}, "sites": [["Nd", "4a", 0, 0.75, 0.125], ["V", "4b", 0, 0.25, 0.375], ["O", "16h", 0, 0.06, 0.225]]}}, "measured": ["Measured at an unlisted temperature: a = 7.330 Å and c = 6.430 Å (Milligan and Vernon, Journal of Physical Chemistry 56, 145, 1952; COD 1527827). The relaxed volume is 5.4% larger. In the measured cell, the relaxed fractional coordinates put every atom within 0.15 Å of its measured place."], "notes_on_the_results": {"notes": ["Relaxed NdVO₄: space group I4_1/amd, 12 atoms in the primitive cell, 15.18 Å³ per atom, 4.73 g/cm³", "Neighbours: Nd has 8 O (4 at 2.47 and 4 at 2.53 Å) [distorted NdO₈ triangular dodecahedron]. V has 4 O at 1.73 Å [VO₄ tetrahedron, angles 101 to 114°]. O has 1 V at 1.73 Å and 2 Nd at 2.47 and 2.53 Å. The shortest Nd–V distance is 3.25 Å.", "DFT ends in this structure both from the starting structure and from a learned potential's guess.", "Formation energy: −2.876 eV per atom, from double hcp Nd (space group P6_3/mmc), bcc V (space group Im-3m) and O₂ molecules.", "Magnetism: no moments survive from a start with parallel spins. Nd's 4f moment is left out, since its 4f electrons are held in the core.", "Band gap (revPBE): 2.96 eV, direct, at Γ."]}, "run_times": {"this_calculation": ["The learned potential PET-OMat, first guess at the structure, which DFT may not use (12 atoms): 9 s on 4 vCPUs (AMD EPYC).", "Our DFT code, revPBE single point, 3 runs (12 atoms): from 4 s (6×6×6 k-mesh) to 6 s (4×4×4 k-mesh, spin-polarised) on 4 vCPUs (AMD EPYC), summing to 15 s.", "Our DFT code, revPBE relaxation, 2 runs (12 atoms): 11 s (32 k-points, 6 steps) and 12 s (45 k-points, 7 steps) on 4 vCPUs (AMD EPYC).", "Our DFT code, revPBE single point with band energies, 2 runs (12 atoms, 45 k-points): 3 s (bands at 9 k-points) and 5 s (bands at 60 k-points) on 4 vCPUs (AMD EPYC).", "Together these used 3.7 vCPU-minutes."]}}